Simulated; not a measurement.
{"formula": "V2CoNi", "space_group": "P4/mmm", "property": "magnetic ground state among collinear orders", "method": {"name": "r²SCAN", "program": "dft", "known_error": "On metals of V to Ni other than oxides and halides in our tests, it told rightly whether a magnet has a net moment or is an antiferromagnet in 82 of 96, made strong magnets' net moments 14% too large on average, and gave moments to 13 of 22 that have no magnetic order. Its competing phases and elements may have used any of our builds. Put on one zero, their energies agreed within 0.13 meV per atom in nine of ten, but about one magnetic run in fifty ended in another state."}, "notes": ["The moments are spins alone, and a site's is that within a sphere whose radius is about 0.4 of its atom's shortest bond.", "r²SCAN puts the magnetic metals Cr, Fe and Co too low in energy beside many of their compounds, so one that has been made can seem unstable, most of all where that element is among its competing phases.", "Plain r²SCAN's moments in the antiferromagnetic metals that we tested were about right where the measured ones are large, but 1 to 2 μB too high where those are about 2 μB or less. Plain r²SCAN also gives moments, small or large, to many metals that have no magnetic order."], "caution": "Some of these results are doubtful; see the notes after them.", "structure": {"cell": {"a": 2.548, "c": 7.164}, "sites": [["V", "2g", 0, 0, 0.2437], ["Co", "1c", 0.5, 0.5, 0], ["Ni", "1d", 0.5, 0.5, 0.5]], "relaxed_in": "r²SCAN", "starting_structure": "a calculated one from the Alexandria database"}, "values": {"magnetic_order": "antiferromagnetic", "kind_of_order_is_decided_in_this_method": true, "net_moment_μB_per_formula_unit": 0.0, "site_moments_μB": {"Co": [1.07, -1.07], "Ni": [0.11, -0.11]}, "list_of_orders": [{"order": "the ground state's order (spins opposed in all of the Co–Co pairs at 2.53 Å and none at 7.20 Å)", "energy_meV_per_magnetic_atom": -36}, {"order": "spins opposed in all of the Co–Co pairs at 2.53 Å and all at 7.20 Å", "energy_meV_per_magnetic_atom": -19.7}, {"order": "spins opposed in half of the Co–Co pairs at 2.53 Å and none at 7.20 Å (0.3 μB on Co)", "energy_meV_per_magnetic_atom": -0.8}, {"order": "no moments", "energy_meV_per_magnetic_atom": 0}]}, "ground_state": {"method": "r²SCAN", "program": "dft", "energy_above_hull_meV_per_atom": 66}, "notes_on_the_results": {"notes": ["By their coarse meshes of k-points, the list's energies can be several meV off.", "Spins are opposed in all of the Co–Co pairs at 2.55 Å and in none at 3.60 Å. The spins form alternating (110) layers, 1.8 Å apart.", "This is the lowest state found from 11 collinear starts. The list's distances and energies, per Co, are from rougher runs with fewer k-points, on the structure relaxed from parallel spins. With the two compared states relaxed and with the full k-points, this state lies 43 meV per Co below the state without moments."]}}